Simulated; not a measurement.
{"formula": "AgFeBr5", "space_group": "C2/c", "property": "altermagnetism and spin splitting", "method": {"name": "r²SCAN+U+rVV10 (U = 2.5 eV on Fe)", "program": "dft", "known_error": "Its classing of a given order agreed with a second analysis for all 137 antiferromagnets in our tests, so it is as sure as the calculated order and structure."}, "notes": ["These values belong to the calculated collinear order, which may well not be the real one, and another order would have others.", "The remaining notes are on the crystal's structure and ground state.", "A non-collinear magnetic order, of which none was calculated, may be lower.", "r²SCAN+U+rVV10 can choose the wrong magnetic order, or give one to a crystal that really has none."], "caution": "The crystal's structure or ground state is in some doubt; see the notes after the results.", "values": {"is_altermagnet": false, "largest_spin_moment_within_a_sphere_μB": 3.84, "best_other_order_less_best_altermagnet_meV_per_magnetic_atom": -19}, "structure": {"cell": {"a": 9.765, "b": 10.345, "c": 9.865, "beta": 119.02}, "sites": [["Ag", "4a", 0, 0, 0], ["Fe", "4e", 0, 0.4073, 0.25], ["Br", "4e", 0, 0.921, 0.25], ["Br", "8f", 0.0309, 0.287, 0.4611], ["Br", "8f", 0.2047, 0.4349, 0.8416]], "relaxed_in": "r²SCAN+U+rVV10 (U = 2.5 eV on Fe)", "starting_structure": "a calculated one from the Alexandria database"}, "ground_state": {"method": "r²SCAN+U+rVV10", "program": "dft", "energy_above_hull_meV_per_atom": 85, "magnetic_order": "antiferromagnetic"}, "notes_on_the_results": {"notes": ["In the calculated order, spins are opposed in all of the Fe–Fe pairs at 5.29 Å and in half at 5.95 Å. The real crystal's pattern can be another.", "It isn't an altermagnet, since a translation takes one spin's atoms to the other's, which makes the two spins' bands the same at every k-point. Of the orders that were searched, the best altermagnet lies 19 meV per Fe higher. That compares the best order of each sort on the structure and k-points of the search's rougher runs, and so leaves out what each gains by relaxing.", "The remaining notes are on the crystal's structure and ground state.", "The crystal's relaxation moved far from the starting structure.", "The crystal comes out as a metal with its U, which suits insulators: a U favours moments, and an order of charges or orbitals that would open a gap can be missed."]}}